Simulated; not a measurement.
{"material": "amorphous Al₁O₀.₃₃N₀.₇₈ on monolayer MoS₂", "family": "amorphous insulators on monolayer channels", "design": {"channel": "MoS2", "host": "Al", "guest": null, "share": 0.3, "nitrogen": 0.7}, "what": "one periodic stack of amorphous Al₁O₀.₃₃N₀.₇₈ and monolayer MoS₂, with two interfaces", "formula": "Al72Mo12H8N58O25S24", "method": "A stack is periodic, with one perfect trigonal prismatic sheet of 12 formula units between the two faces of a film of the insulator. The film was melted and quenched alone by the learned potential PET-MAD, with every mass set to 25 u, and four hydrogens on each face, which extra anions balance (two H₂O in an oxide). Restraints kept it within 21 Å, the anions apart, and each hydrogen on an anion near its face. That potential, with D3's dispersion, laid the sheet on the film and set the stack's height. Then r²SCAN+rVV10 relaxed its atoms for up to about eight steps at Γ, and r²SCAN at one other k-point lined up the sheet and the film's middle by the potentials at their atoms. The insulator's edges are medians over 6 cells of the glass alone, which PET-MAD quenched and r²SCAN relaxed. They are from PBE0 with 1/ε∞ of exact exchange, in one snapshot of PET-MAD's zero-point and 300 K vibrations. The sheet is cut from the 2H crystal, as r²SCAN+rVV10 relaxes that. Its edges are the free sheet's in HSE06, each moved as spin–orbit coupling moves r²SCAN's. The code is our DFT code, but for the crystal, the spin–orbit shifts and the glass's ε∞, which are VASP's.", "check_against_measurements": {"summary": "This method failed its check, against 20 barriers for holes by photoemission on MoS₂ and WS₂ of one or more layers. A change of insulator was 1.31 eV off (root mean square), where 0.5 was allowed and predicting no change gives 1.28. The values were 1.0 eV off, and the worst, one each of TiO₂ and ZnO, 2.5 eV. Three changes of channel on silica were 0.95 eV off, against 0.57. Six conduction edges by internal photoemission were from 0.4 eV too low to 1.4 eV too high. These figures are from before hydrogen was tethered to the anions in the melt. The channel's gap, which the barrier for electrons subtracts, is unchecked, as are the density, the permittivity and the bonds.", "properties": {}}, "caveats": ["The barriers rest on the dipoles of the film's faces, which the potential and the assumed amount of hydrogen set, and the standard errors leave that out. The potential feels no long-range field, and nothing keeps a film unpolarised. So a stack's barriers are for the film's middle, between faces whose own can differ by 2 eV. An insulator that is grown on a sheet may meet it quite differently, and its screening of the sheet's gap isn't included.", "A stack has a gap if r²SCAN gives it over 0.3 eV at its one k-point. The others are averaged in, and the mean is unsound if they are the majority.", "By our own rule, a cell is partly crystallised if its cations' strongest Bragg peak is over half a perfect crystal's. Glassy ones have 0.15 to 0.4 of it, and some lie between.", "The hybrid's gaps of these glasses can miss those of real films by about 2 eV either way. Silica's is 9.9 eV against a measured 8.9 (Afanas'ev and Stesmans, 2000).", "The quick quench leaves defects in some films, such as molecules of water, or silicon with under four anions."], "this_stack": {"electron_barrier_ev": 1.621, "hole_barrier_ev": 0.657, "r2scan_gap_at_one_k_point_ev": 0.885}, "mean_of_all_stacks": {"electron_barrier_ev": 1.55, "hole_barrier_ev": 0.725, "percent_with_a_gap": 93.75}, "partly_crystallised": false, "strongest_bragg_peak_of_the_cations": 0.139, "closest_pair_across_without_hydrogen": {"atoms": "S–O", "angstrom": 2.78}, "hydrogens_on_no_anion": 0, "oxygens_with_two_or_more_hydrogens": 0, "quench_ps": 13.8, "structure_from_learned_potential": {"lattice_angstrom": [[11.0, 0.0, 0.0], [-5.5, 9.526, 0.0], [0.0, 0.0, 26.452]], "sites_fractional": [["Mo", 0.1523, 0.6636, 0.057], ["S", 0.8212, 0.3305, 0.9991], ["S", 0.8214, 0.3316, 0.1163], ["Mo", 0.3206, 0.9993, 0.0551], ["S", 0.9855, 0.6631, 0.9984], ["S", 0.9864, 0.6655, 0.1156], ["Mo", 0.1536, 0.1638, 0.0554], ["S", 0.8208, 0.8318, 0.997], ["S", 0.8202, 0.8303, 0.1146], ["Mo", 0.3199, 0.4966, 0.0557], ["S", 0.9861, 0.1646, 0.9973], ["S", 0.9885, 0.1633, 0.1148], ["Mo", 0.4875, 0.8319, 0.0562], ["S", 0.1522, 0.4969, 0.9977], ["S", 0.1548, 0.4978, 0.1155], ["Mo", 0.4875, 0.331, 0.0559], ["S", 0.1529, 0.997, 0.9965], ["S", 0.1538, 0.9982, 0.1143], ["Mo", 0.6552, 0.6642, 0.0555], ["S", 0.3208, 0.3306, 0.9968], ["S", 0.3199, 0.3302, 0.1144], ["Mo", 0.8208, 0.9972, 0.0563], ["S", 0.4873, 0.6649, 0.997], ["S", 0.4883, 0.6633, 0.1137], ["Mo", 0.6549, 0.1649, 0.0572], ["S", 0.3184, 0.828, 0.9982], ["S", 0.3197, 0.8352, 0.1137], ["Mo", 0.82, 0.4966, 0.0571], ["S", 0.4907, 0.1666, 0.9975], ["S", 0.4864, 0.1649, 0.1148], ["Mo", 0.9865, 0.8311, 0.056], ["S", 0.6551, 0.4969, 0.9972], ["S", 0.6529, 0.4977, 0.1149], ["Mo", 0.987, 0.3304, 0.0571], ["S", 0.6543, 0.999, 0.9978], ["S", 0.6549, 0.9973, 0.1158], ["Al", 0.6069, 0.1206, 0.3135], ["O", 0.3505, 0.7329, 0.2064], ["N", 0.8374, 0.5301, 0.8154], ["Al", 0.0039, 0.8648, 0.4792], ["Al", 0.3202, 0.1128, 0.2864], ["N", 0.9827, 0.1829, 0.4904], ["N", 0.8839, 0.7429, 0.429], ["N", 0.1718, 0.1538, 0.2878], ["Al", 0.0286, 0.5894, 0.5273], ["N", 0.3272, 0.3872, 0.4694], ["O", 0.4513, 0.9579, 0.5961], ["O", 0.0522, 0.7616, 0.5219], ["N", 0.6231, 0.1859, 0.8221], ["N", 0.4318, 0.1823, 0.661], ["N", 0.717, 0.0047, 0.8408], ["O", 0.8786, 0.6727, 0.7126], ["Al", 0.0587, 0.8703, 0.574], ["Al", 0.0773, 0.7968, 0.6865], ["N", 0.7031, 0.9174, 0.4571], ["Al", 0.3205, 0.4815, 0.7144], ["O", 0.6172, 0.1023, 0.7151], ["N", 0.7427, 0.4273, 0.6218], ["Al", 0.387, 0.7472, 0.6808], ["Al", 0.7594, 0.0137, 0.2441], ["Al", 0.2554, 0.5797, 0.5199], ["O", 0.5132, 0.3718, 0.8398], ["N", 0.5878, 0.6106, 0.4195], ["N", 0.9192, 0.8952, 0.5376], ["N", 0.3932, 0.845, 0.8056], ["O", 0.1673, 0.2267, 0.3854], ["N", 0.4506, 0.3719, 0.5773], ["Al", 0.5764, 0.791, 0.5069], ["N", 0.1327, 0.5899, 0.4732], ["N", 0.0226, 0.5869, 0.3582], ["O", 0.9964, 0.746, 0.6263], ["N", 0.8728, 0.4543, 0.2666], ["Al", 0.5609, 0.1819, 0.7592], ["Al", 0.8357, 0.5173, 0.3241], ["Al", 0.7594, 0.833, 0.4065], ["N", 0.5789, 0.8707, 0.6637], ["N", 0.9737, 0.3267, 0.8153], ["O", 0.788, 0.783, 0.6364], ["O", 0.9269, 0.0133, 0.3848], ["O", 0.7418, 0.6128, 0.3118], ["Al", 0.1739, 0.4932, 0.6092], ["O", 0.9458, 0.4657, 0.7213], ["N", 0.7014, 0.1999, 0.4527], ["O", 0.8101, 0.3448, 0.8849], ["Al", 0.3659, 0.2456, 0.7994], ["O", 0.3996, 0.6597, 0.7374], ["Al", 0.7487, 0.8022, 0.5735], ["N", 0.6442, 0.4474, 0.4958], ["Al", 0.9685, 0.7198, 0.8317], ["Al", 0.1662, 0.301, 0.5108], ["Al", 0.2561, 0.1233, 0.7036], ["O", 0.1364, 0.3613, 0.7329], ["Al", 0.5201, 0.3064, 0.3618], ["N", 0.3995, 0.9485, 0.8938], ["N", 0.5784, 0.6959, 0.8276], ["N", 0.86, 0.9226, 0.2504], ["Al", 0.8234, 0.5025, 0.7463], ["Al", 0.0998, 0.9823, 0.7955], ["O", 0.7172, 0.1741, 0.6234], ["Al", 0.4902, 0.4706, 0.5141], ["O", 0.0128, 0.3522, 0.6332], ["Al", 0.3965, 0.5588, 0.4296], ["Al", 0.3998, 0.8677, 0.2485], ["O", 0.8916, 0.1638, 0.7098], ["N", 0.4345, 0.2049, 0.4225], ["N", 0.9582, 0.3256, 0.4156], ["Al", 0.788, 0.299, 0.3925], ["Al", 0.3318, 0.905, 0.3556], ["Al", 0.2796, 0.222, 0.4366], ["O", 0.787, 0.2293, 0.3311], ["Al", 0.7105, 0.0079, 0.7116], ["N", 0.4033, 0.392, 0.7516], ["Al", 0.0132, 0.102, 0.2513], ["Al", 0.5372, 0.991, 0.8463], ["N", 0.2135, 0.8329, 0.4098], ["Al", 0.5405, 0.8558, 0.3286], ["N", 0.3613, 0.1038, 0.7621], ["Al", 0.0906, 0.0338, 0.3475], ["N", 0.4114, 0.9551, 0.4815], ["Al", 0.3998, 0.0237, 0.5432], ["Al", 0.3205, 0.2093, 0.6093], ["Al", 0.2456, 0.3739, 0.338], ["Al", 0.7417, 0.8667, 0.8118], ["Al", 0.893, 0.8407, 0.7395], ["Al", 0.5919, 0.5944, 0.3492], ["N", 0.2717, 0.8412, 0.6912], ["N", 0.6965, 0.9374, 0.5571], ["Al", 0.349, 0.9877, 0.6403], ["Al", 0.0271, 0.7502, 0.3833], ["Al", 0.679, 0.3647, 0.8459], ["Al", 0.9937, 0.1772, 0.4164], ["N", 0.2357, 0.4321, 0.5578], ["Al", 0.2526, 0.8179, 0.8577], ["Al", 0.5808, 0.2637, 0.4712], ["N", 0.4037, 0.6934, 0.4777], ["Al", 0.6231, 0.3747, 0.5633], ["N", 0.2607, 0.5297, 0.3805], ["Al", 0.7948, 0.1945, 0.8433], ["N", 0.9109, 0.1874, 0.2387], ["Al", 0.457, 0.5317, 0.6074], ["N", 0.202, 0.2196, 0.6588], ["Al", 0.9584, 0.4735, 0.85], ["Al", 0.4707, 0.5029, 0.8159], ["N", 0.9086, 0.8502, 0.8117], ["O", 0.2511, 0.0115, 0.3431], ["Al", 0.2888, 0.7692, 0.4582], ["N", 0.5888, 0.9759, 0.2686], ["N", 0.5277, 0.9844, 0.3725], ["N", 0.2464, 0.0135, 0.5862], ["N", 0.1754, 0.1758, 0.8194], ["N", 0.3375, 0.7786, 0.3103], ["Al", 0.0554, 0.243, 0.6733], ["Al", 0.7879, 0.6136, 0.646], ["N", 0.5727, 0.6491, 0.5508], ["Al", 0.8204, 0.8008, 0.3013], ["O", 0.9848, 0.8453, 0.3341], ["O", 0.3175, 0.9804, 0.2391], ["N", 0.0763, 0.6541, 0.8771], ["Al", 0.8831, 0.2888, 0.4833], ["N", 0.8979, 0.4019, 0.5368], ["O", 0.172, 0.6288, 0.5726], ["Al", 0.5915, 0.0096, 0.4401], ["Al", 0.8451, 0.0062, 0.5107], ["N", 0.7414, 0.8645, 0.7376], ["N", 0.1491, 0.8483, 0.8075], ["N", 0.7147, 0.4237, 0.3832], ["Al", 0.1927, 0.6002, 0.3246], ["Al", 0.1525, 0.342, 0.8082], ["Al", 0.6377, 0.2508, 0.6658], ["N", 0.5033, 0.205, 0.3051], ["N", 0.3273, 0.5662, 0.6504], ["N", 0.6518, 0.3571, 0.7266], ["N", 0.3036, 0.5016, 0.8274], ["Al", 0.3052, 0.0116, 0.4404], ["O", 0.4362, 0.4192, 0.3413], ["N", 0.0822, 0.954, 0.7206], ["O", 0.5377, 0.1988, 0.5373], ["Al", 0.6476, 0.7515, 0.6811], ["Al", 0.6219, 0.9872, 0.6072], ["Al", 0.4031, 0.6859, 0.8038], ["Al", 0.7212, 0.5586, 0.4373], ["N", 0.6628, 0.789, 0.3396], ["N", 0.5837, 0.5604, 0.6659], ["Al", 0.0903, 0.5085, 0.4104], ["Al", 0.2986, 0.9049, 0.7627], ["Al", 0.8566, 0.3449, 0.6015], ["N", 0.1345, 0.4239, 0.2934], ["Al", 0.9273, 0.3262, 0.2792], ["Al", 0.5227, 0.3973, 0.7017], ["N", 0.1618, 0.0403, 0.4615], ["Al", 0.9598, 0.3304, 0.7451], ["H", 0.4126, 0.7293, 0.1818], ["H", 0.8211, 0.4484, 0.2342], ["H", 0.1611, 0.4251, 0.2563], ["H", 0.2437, 0.9435, 0.2141], ["H", 0.404, 0.998, 0.9263], ["H", 0.0638, 0.6415, 0.9155], ["H", 0.1601, 0.1622, 0.8578], ["H", 0.5712, 0.6997, 0.8663]]}, "structure_after_r2scan": {"lattice_angstrom": [[11.0, 0.0, 0.0], [-5.5, 9.526, 0.0], [0.0, 0.0, 26.452]], "sites_fractional": [["Mo", 0.0724, 0.6278, 0.0532], ["S", 0.7381, 0.293, 0.9956], ["S", 0.7405, 0.2948, 0.1135], ["Mo", 0.2391, 0.9617, 0.053], ["S", 0.9047, 0.6269, 0.9944], ["S", 0.9067, 0.6284, 0.1126], ["Mo", 0.0731, 0.1282, 0.0531], ["S", 0.7407, 0.7955, 0.9938], ["S", 0.7395, 0.794, 0.1122], ["Mo", 0.2394, 0.4613, 0.0526], ["S", 0.9064, 0.1288, 0.9941], ["S", 0.9068, 0.1276, 0.1124], ["Mo", 0.4066, 0.7952, 0.0531], ["S", 0.0717, 0.4603, 0.994], ["S", 0.0738, 0.4619, 0.1125], ["Mo", 0.4066, 0.296, 0.0535], ["S", 0.0728, 0.9614, 0.9939], ["S", 0.0729, 0.9615, 0.1124], ["Mo", 0.5738, 0.6282, 0.0525], ["S", 0.24, 0.2946, 0.9939], ["S", 0.2392, 0.2953, 0.1123], ["Mo", 0.7405, 0.9615, 0.0533], ["S", 0.4066, 0.6288, 0.9935], ["S", 0.4069, 0.6272, 0.1109], ["Mo", 0.5735, 0.1278, 0.0544], ["S", 0.2393, 0.7947, 0.9944], ["S", 0.2385, 0.7953, 0.1115], ["Mo", 0.7393, 0.4608, 0.0539], ["S", 0.4078, 0.1302, 0.9953], ["S", 0.4055, 0.1284, 0.1127], ["Mo", 0.9064, 0.7948, 0.0532], ["S", 0.5738, 0.4608, 0.994], ["S", 0.573, 0.4625, 0.1125], ["Mo", 0.9063, 0.2945, 0.0537], ["S", 0.5748, 0.9624, 0.9949], ["S", 0.5734, 0.9601, 0.1127], ["Al", 0.6249, 0.1285, 0.3144], ["O", 0.3745, 0.7754, 0.197], ["N", 0.8545, 0.5375, 0.8166], ["Al", 0.0224, 0.8732, 0.4794], ["Al", 0.3384, 0.1245, 0.287], ["N", 0.0006, 0.1905, 0.4902], ["N", 0.9024, 0.7508, 0.4295], ["N", 0.1894, 0.1632, 0.2878], ["Al", 0.0476, 0.5973, 0.5278], ["N", 0.3467, 0.3957, 0.4697], ["O", 0.4683, 0.9635, 0.5961], ["O", 0.0702, 0.7695, 0.5223], ["N", 0.6409, 0.193, 0.8237], ["N", 0.4484, 0.1849, 0.6616], ["N", 0.7342, 0.012, 0.8434], ["O", 0.8967, 0.6806, 0.7135], ["Al", 0.0763, 0.8779, 0.5742], ["Al", 0.0945, 0.8044, 0.6868], ["N", 0.7199, 0.9247, 0.4574], ["Al", 0.3378, 0.49, 0.7159], ["O", 0.6368, 0.111, 0.7169], ["N", 0.7613, 0.4352, 0.6228], ["Al", 0.4042, 0.7538, 0.6812], ["Al", 0.7791, 0.0236, 0.2457], ["Al", 0.2724, 0.5846, 0.5198], ["O", 0.5305, 0.379, 0.8412], ["N", 0.6088, 0.6226, 0.4185], ["N", 0.9376, 0.9038, 0.5379], ["N", 0.4111, 0.8537, 0.8065], ["O", 0.1862, 0.2362, 0.3856], ["N", 0.47, 0.3802, 0.5787], ["Al", 0.5934, 0.8, 0.5078], ["N", 0.1509, 0.5981, 0.4734], ["N", 0.0416, 0.5963, 0.3578], ["O", 0.0131, 0.7527, 0.6267], ["N", 0.8954, 0.4673, 0.2659], ["Al", 0.579, 0.1895, 0.7606], ["Al", 0.8554, 0.5267, 0.3239], ["Al", 0.7723, 0.8364, 0.4071], ["N", 0.5963, 0.8788, 0.6647], ["N", 0.9904, 0.3332, 0.8168], ["O", 0.8072, 0.7934, 0.6368], ["O", 0.9455, 0.0219, 0.3847], ["O", 0.7601, 0.6214, 0.3115], ["Al", 0.1922, 0.4993, 0.6094], ["O", 0.9686, 0.4771, 0.7245], ["N", 0.7204, 0.2086, 0.4529], ["O", 0.8276, 0.3526, 0.8863], ["Al", 0.3837, 0.254, 0.8002], ["O", 0.4143, 0.6677, 0.7385], ["Al", 0.7675, 0.8116, 0.5739], ["N", 0.6615, 0.455, 0.496], ["Al", 0.9857, 0.7282, 0.8328], ["Al", 0.1842, 0.3064, 0.5107], ["Al", 0.2752, 0.1288, 0.7041], ["O", 0.1547, 0.3676, 0.7346], ["Al", 0.5398, 0.3152, 0.362], ["N", 0.4159, 0.951, 0.8955], ["N", 0.5962, 0.7037, 0.8282], ["N", 0.8787, 0.9313, 0.2498], ["Al", 0.8423, 0.5109, 0.7472], ["Al", 0.1173, 0.9897, 0.7963], ["O", 0.7339, 0.1818, 0.6243], ["Al", 0.5076, 0.4781, 0.5152], ["O", 0.0308, 0.3601, 0.6348], ["Al", 0.416, 0.5679, 0.4298], ["Al", 0.4191, 0.8852, 0.2482], ["O", 0.9103, 0.1714, 0.711], ["N", 0.4537, 0.213, 0.4226], ["N", 0.9776, 0.335, 0.4158], ["Al", 0.8076, 0.3083, 0.3928], ["Al", 0.3491, 0.9128, 0.3552], ["Al", 0.2993, 0.2311, 0.4362], ["O", 0.8053, 0.2375, 0.3313], ["Al", 0.7285, 0.0164, 0.7124], ["N", 0.4245, 0.405, 0.7536], ["Al", 0.0317, 0.1112, 0.2514], ["Al", 0.5544, 0.9977, 0.8475], ["N", 0.2328, 0.8412, 0.4099], ["Al", 0.558, 0.864, 0.3279], ["N", 0.3801, 0.1128, 0.763], ["Al", 0.1076, 0.0423, 0.3471], ["N", 0.4302, 0.9629, 0.4815], ["Al", 0.4176, 0.031, 0.5432], ["Al", 0.3397, 0.2166, 0.6102], ["Al", 0.2638, 0.3841, 0.3386], ["Al", 0.76, 0.8754, 0.8133], ["Al", 0.9109, 0.8483, 0.7404], ["Al", 0.6098, 0.6033, 0.3484], ["N", 0.2881, 0.8479, 0.692], ["N", 0.7156, 0.9465, 0.5573], ["Al", 0.3658, 0.993, 0.6401], ["Al", 0.0458, 0.7592, 0.3835], ["Al", 0.6963, 0.3721, 0.8469], ["Al", 0.0122, 0.1856, 0.4164], ["N", 0.2503, 0.436, 0.5578], ["Al", 0.2697, 0.8241, 0.8584], ["Al", 0.5989, 0.2714, 0.4716], ["N", 0.4215, 0.7005, 0.4783], ["Al", 0.6421, 0.3826, 0.5637], ["N", 0.2803, 0.5405, 0.3805], ["Al", 0.8117, 0.2016, 0.8454], ["N", 0.9302, 0.1975, 0.2385], ["Al", 0.478, 0.5404, 0.6086], ["N", 0.2208, 0.2259, 0.6602], ["Al", 0.9746, 0.4805, 0.8511], ["Al", 0.4878, 0.5107, 0.8177], ["N", 0.9261, 0.858, 0.8126], ["O", 0.2686, 0.0206, 0.3431], ["Al", 0.3074, 0.777, 0.4586], ["N", 0.6077, 0.9863, 0.2688], ["N", 0.5446, 0.9915, 0.3723], ["N", 0.2641, 0.0211, 0.5864], ["N", 0.1934, 0.1834, 0.8202], ["N", 0.3559, 0.7868, 0.3086], ["Al", 0.0746, 0.2507, 0.6745], ["Al", 0.8072, 0.6231, 0.6462], ["N", 0.5917, 0.6579, 0.5516], ["Al", 0.8391, 0.8093, 0.301], ["O", 0.003, 0.8537, 0.3342], ["O", 0.3333, 0.9928, 0.2394], ["N", 0.0934, 0.661, 0.8778], ["Al", 0.902, 0.2967, 0.4838], ["N", 0.9163, 0.4094, 0.5374], ["O", 0.1908, 0.6353, 0.5729], ["Al", 0.6101, 0.018, 0.44], ["Al", 0.8626, 0.014, 0.5101], ["N", 0.7601, 0.8738, 0.7385], ["N", 0.1671, 0.8564, 0.8091], ["N", 0.734, 0.4323, 0.3831], ["Al", 0.2103, 0.6093, 0.3246], ["Al", 0.1696, 0.3495, 0.81], ["Al", 0.6533, 0.2579, 0.6662], ["N", 0.5225, 0.2138, 0.3051], ["N", 0.3462, 0.5724, 0.6512], ["N", 0.6703, 0.3646, 0.7277], ["N", 0.3209, 0.5101, 0.8289], ["Al", 0.324, 0.0199, 0.4407], ["O", 0.4549, 0.4284, 0.3409], ["N", 0.1006, 0.9604, 0.7217], ["O", 0.555, 0.2064, 0.5377], ["Al", 0.6675, 0.7614, 0.6816], ["Al", 0.6394, 0.9949, 0.6076], ["Al", 0.4207, 0.6939, 0.8048], ["Al", 0.7391, 0.5665, 0.4373], ["N", 0.6804, 0.7977, 0.3386], ["N", 0.6053, 0.5709, 0.667], ["Al", 0.1093, 0.5179, 0.4105], ["Al", 0.3159, 0.9131, 0.7635], ["Al", 0.8748, 0.3528, 0.6022], ["N", 0.1536, 0.4328, 0.2937], ["Al", 0.9451, 0.3359, 0.2794], ["Al", 0.5447, 0.4117, 0.7043], ["N", 0.1814, 0.0499, 0.4622], ["Al", 0.978, 0.3375, 0.7466], ["H", 0.3909, 0.6978, 0.2001], ["H", 0.8316, 0.4481, 0.2357], ["H", 0.1744, 0.4269, 0.2564], ["H", 0.2483, 0.9429, 0.2197], ["H", 0.4191, 0.0023, 0.9274], ["H", 0.0857, 0.6476, 0.9161], ["H", 0.1782, 0.1687, 0.8586], ["H", 0.5881, 0.7078, 0.8668]]}, "definitions": "The barrier for holes is the channel's valence edge less the insulator's, and that for electrons is the insulator's conduction edge less the channel's. By our own rule, the glass's valence edge passes over one filled level for every 20 anions, which in oxides usually puts it 0.2 to 0.7 eV under the highest, and with nitrogen can put it further. Its conduction edge passes over up to as many empty levels that are spread over fewer than ten atoms.", "run_times": ["r²SCAN and HSE06 on the channel in our DFT code, 2 runs (3 to 12 atoms): 8 to 30 s each on 16 vCPUs (AMD EPYC, Intel Xeon).", "melt, quench and vibrations of the glass with PET-MAD, 6 runs (135 atoms): 2,981 to 3,969 s each on 4 vCPUs (AMD EPYC).", "r²SCAN relaxation of the glass in our DFT code, 6 runs (135 atoms): 101 to 313 s each on 16 vCPUs (AMD EPYC, Intel Xeon).", "levels of the glass in our DFT code, once with HSE06 and twice with dielectric-dependent PBE0, 6 runs (135 atoms): 125 to 267 s each on 16 vCPUs (AMD EPYC).", "melt and quench of the film with PET-MAD, 16 runs (163 atoms): 945 to 3,179 s each on 4 vCPUs (AMD EPYC, Intel Xeon).", "relaxation of the sheet on the film with PET-MAD and D3, 16 runs (199 atoms): 350 to 1,351 s each on 4 vCPUs (AMD EPYC, Intel Xeon).", "r²SCAN+rVV10 relaxation of the stack in our DFT code, 16 runs (199 atoms): 61 to 206 s each on 16 vCPUs (AMD EPYC, Intel Xeon)."]}